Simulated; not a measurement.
{"formula": "CaMgRhGe2", "space_group": "I-4m2", "property": "plasma frequency and Fermi velocity", "method": {"name": "r²SCAN", "program": "The DFT code and BoltzTraP2 26.3.1", "known_error": "In our tests on 28 metals, its plasma frequencies missed the measured ones by 13% in the median and were mostly too high, most of all in the magnets Fe and FeSn, at 1.7 and 2.6 times the measured."}, "notes": ["BoltzTraP2 interpolated the bands from 525 irreducible k-points. The sums over the Fermi surface are at 300 K, without spin–orbit coupling. The plasma frequency is Drude's, unscreened. All electrons are taken to have one mean free path λ, which isn't calculated. Correlations that make electrons heavier are left out."], "values": {"plasma_frequency_eV": 3.84, "rms_fermi_velocity_1e5_m_per_s": 4.22, "resistivity_times_mean_free_path_1e-16_ohm_m2": 15.2, "lowest_plasma_frequency_eV": 3.43, "highest_plasma_frequency_eV": 4.02, "resistivity_times_mean_free_path_along_best_axis_1e-16_ohm_m2": 14.1, "resistivity_times_mean_free_path_along_worst_axis_1e-16_ohm_m2": 18.0}, "structure": {"cell": {"a": 4.12, "c": 11.194}, "sites": [["Ca", "2a", 0, 0, 0], ["Mg", "2c", 0, 0.5, 0.25], ["Rh", "2d", 0, 0.5, 0.75], ["Ge", "4e", 0, 0, 0.3883]], "relaxed_in": "r²SCAN", "starting_structure": "a calculated one from the Alexandria database"}, "ground_state": {"method": "r²SCAN", "program": "dft", "energy_above_hull_meV_per_atom": 100, "magnetic_order": "none"}, "notes_on_the_results": {"notes": ["The plasma frequency is 4.02 eV in the ab plane and 3.43 along c, with a root mean square of 3.84. On their own k-mesh, these sums have 0.60 states per eV and atom at the Fermi level.", "The resistivity times λ is 14.1 × 10⁻¹⁶ Ω m² in the ab plane and 18.0 along c, with a harmonic mean of 15.2."]}, "run_times": {"this_property": ["r²SCAN single point with band energies, 4 runs (5 atoms, 512 k-points): from 12 s (bands at 89 k-points) to 30 s (bands at 320 k-points) on 4 vCPUs (AMD EPYC), summing to 89 s.", "r²SCAN single point with band energies (5 atoms, 512 k-points, bands at 525 k-points): 9 s on 16 vCPUs (AMD EPYC).", "BoltzTraP2, band interpolation and Boltzmann transport, 3 runs (5 atoms, 4 bands): from 5 s (89 irreducible k-points) to 5 s (525 irreducible k-points) on 4 vCPUs (AMD EPYC), summing to 15 s.", "Together these used 9.3 vCPU-minutes."]}}